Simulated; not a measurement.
{"formula": "Fe2MnSi", "space_group": "Fm-3m", "property": "surface energy and work function", "of": {"face": "(1 0 0)", "terminations": ["2 Fe, with MnSi at 1.39 Å beneath it as cut", "MnSi, with 2 Fe at 1.39 Å beneath it as cut"]}, "method": {"name": "r²SCAN on a slab", "program": "dft", "known_error": "In our r²SCAN tests on four faces of Fe and Ni, work functions were 0.25 to 1.0 eV too low, and Fe's mean surface energy matched measurement; other magnets' are untested."}, "notes": ["The slab was started in the crystal's magnetic order, and no other was tried at the face.", "The surface stress is rough: in our test on one face of a metal, it went from 0.8 to 1.9 N/m with the mesh and the thickness.", "The moments are sizes, for each element's outermost atoms, however deep those lie. Each is within a sphere whose radius is about 0.4 of its atom's shortest bond, so a change in that bond at the face changes the value by that alone.", "The cut breaks 25.8 Fe–Mn (2.39 to 2.42 Å), 25.8 Fe–Si (2.40 to 2.45 Å), 12.9 Fe–Fe (2.75 to 2.82 Å) and 12.9 Mn–Si (2.78 Å) bonds per nm², for the two new faces together.", "The slab's two sides differ, so its energy and stress are their means, and any pair of numbers is in the order of the terminations.", "The slab is bare and stoichiometric. A learned potential (PET-OMat) chose its cut and starting positions, from which r²SCAN relaxed it, with its middle held. A reconstruction may have been missed, and no other thickness was tried.", "The remaining notes are on the crystal's structure and ground state.", "A real form can lie above another if it is made at high pressure or temperature. DFT can also misrank two forms, as r²SCAN puts rutile above anatase, and hcp Co above bcc.", "r²SCAN puts the magnetic metals Cr, Fe and Co too low in energy beside many of their compounds, so one that has been made can seem unstable, most of all where that element is among its competing phases.", "r²SCAN can give a metal moments that are too large, or that the real one lacks, and can choose the wrong order."], "caution": "The crystal's structure or ground state is in some doubt; see the notes after the results.", "structure": {"cell": {"a": 5.57}, "sites": [["Fe", "8c", 0.25, 0.25, 0.25], ["Mn", "4a", 0, 0, 0], ["Si", "4b", 0.5, 0.5, 0.5]], "relaxed_in": "r²SCAN", "starting_structure": "a calculated one from the Materials Project", "slab": {"atoms": 32, "thickness_A": 11.1, "surface_cell": {"a": 3.93, "b": 7.89, "gamma": 90.0}}}, "values": {"mean_surface_energy_J_per_m2": 2.23, "work_function_eV": [4.27, 3.51], "mean_tensile_surface_stress_averaged_over_directions_N_per_m": 2.1, "outer_atoms_move_out_from_slab_middle_A": [{"Fe": 0.2}, {"Mn": 0.17, "Si": -0.15}], "moment_within_spheres_of_topmost_atoms_μB": [{"Fe": 2.98, "Mn": 2.98}, {"Fe": 1.21, "Mn": 3.77}], "their_moment_within_spheres_in_the_crystal_μB": [{"Fe": 0.89, "Mn": 2.76}, {"Fe": 0.89, "Mn": 2.76}]}, "ground_state": {"method": "r²SCAN", "program": "dft", "energy_above_hull_meV_per_atom": 84, "magnetic_order": "antiferromagnetic"}, "notes_on_the_results": {"notes": ["The remaining notes are on the crystal's structure and ground state.", "Another structure of this formula, one built by analogy with a form of Fe₂CoSi, in space group F-43m, lies 6 meV per atom below the crystal.", "In its magnetic order, a distortion strains the crystal by up to 0.4% and shifts atoms by up to 0.03 Å, which is averaged out in the structure that is given."]}, "run_times": {"this_property": ["The learned potential PET-OMat, screening and relaxations of candidate slabs, 3 runs (at most 96 atoms): from 51 s (1 face) to 2.1 min (7 faces) on 16 vCPUs (AMD EPYC), summing to 3.8 min.", "r²SCAN relaxation in a fixed cell, 3 runs (spin-polarised, cell with vacuum): from 1.9 min (16 atoms, 100 k-points, 5 steps) to 14 min (48 atoms, 36 k-points, 8 steps) on 16 vCPUs, summing to 30 min.", "r²SCAN single point, 6 runs (spin-polarised): from 22 s (8 atoms, 2,156 k-points) to 24 min (48 atoms, 64 k-points, cell with vacuum) on 16 vCPUs, summing to 30 min.", "Together these used 17 vCPU-hours.", "These runs were for 3 cuts of its faces together."]}}